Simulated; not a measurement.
{"material": "ZrBi on ZnO(000-1)", "family": "contacts to zinc oxide and gallium oxide", "design": {"semiconductor": "ZnO", "face": "(000-1)", "contact": "ZrBi"}, "name": "ZrBi on ZnO(000-1)", "semiconductor": "ZnO", "semiconductor_face": "(000-1)", "contact": "ZrBi", "contact_structure": "relaxed from COD 8100032", "contact_space_group": "Cmcm", "spin": "none, so any magnetic order is left out", "terminating_element": null, "segregated_element": null, "method": "Periodic cells of alternating semiconductor and contact, each with two interfaces and its own orientation of the contact, which takes the strain. The learned potential PET-MAD chose each cell's endings and arrangement. Our DFT code then relaxed all but the semiconductor's middle in r²SCAN (PAW, 480 eV). A barrier joins r²SCAN's Fermi level to the bulk's HSE06 band edges through the electrostatic potential in that middle, with spin–orbit coupling in the valence edge. It is the named face's, and the interface energy is the mean of that face's and the opposite one's. The interface energy is against the bulk semiconductor and the strained contact, whose strain energy is the learned potential's, at the chemical potentials given, which are in the middle of any range that is left free, and against the pure element for any added atoms. That with no reservoir has each cell at the potentials that favour it least, of those that the two crystals allow. A relaxation has settled once its forces are under 0.12 eV/Å and the next step promises under 0.03 eV, or once they are under 0.35 eV/Å and two steps have gained under 0.03 eV.", "check_against_measurements": {"summary": "This method failed its comparison with measurements on such contacts. Against published electron barriers of 28 contacts on ZnO and β-Ga₂O₃, it was 0.57 eV off (root mean square), and 0.28 eV too low on average. The difference between two contacts was 0.75 eV off, which is worse than the 0.25 eV of predicting none, as it makes barriers vary with the metal far more than measured ones do. Compounds and interface energies are unchecked. That comparison came before the search was made to favour stoichiometric faces, and a rerun of most of its cases was still worse than predicting none. The calculated gaps of ZnO and β-Ga₂O₃ are only 2.50 and 4.19 eV, against a measured 3.35 (as quoted in Allen's thesis, University of Canterbury, 2008) and 4.88 (as quoted by Mock et al., Physical Review B 96, 245205, 2017), so hole barriers are probably too low. So these values are this method's, and aren't known to be a real contact's.", "properties": {}}, "notes": ["on this polar face the barrier is rough, as the potential's slope in the semiconductor's middle is followed in a straight line to the face", "every interface is clean and at 0 K; the search lets the outer 3 to 4 Å of each crystal mix, which for a reactive metal can take up most or all of the contact, as that may be only 11 Å thick", "the search is short and can miss the lowest arrangement, and the barriers have no image lowering or band bending", "the k-mesh is shifted to leave out the zone's centre, so states at a band's very edge aren't sampled; a negative barrier means that the Fermi level lies in the band, and its size is rough", "VASP supplied the band edges' small steps from the k-mesh to the true extrema, and the spin–orbit shift", "in choosing the cells, any more or less O than a stoichiometric face has was priced at whichever end of the semiconductor's range of chemical potentials favours it least", "the search could add or remove outer atoms, so the element that meets the contact needn't be the one that usually ends this face"], "caution": "Some of these results are doubtful; see the notes after them.", "electron_barrier_eV": -0.3, "hole_barrier_eV": 2.8, "hse06_band_gap_eV": 2.5, "interface_energy_J_per_m2": -2.94, "interface_energy_with_no_reservoir_J_per_m2": -1.13, "values_are": "means over the cells", "cells_without_a_result": 0, "barrier_standard_error_eV": 0.27, "barrier_standard_error_is": "from the 0.27 eV by which such a contact's cells usually scatter", "chemical_potentials_against_the_elements_eV": {"Zn": -1.64, "O": -1.64, "Zr": -0.48, "Bi": -0.48}, "cells": [{"contact_face": "(001)", "contact_strains_percent": [6.0, -5.1], "area_angstrom2": 63.6, "formula": "Bi18O63Zn56Zr24", "electron_barrier_eV": -0.3, "hole_barrier_eV": 2.8, "interface_energy_J_per_m2": -2.94, "rough_electron_barrier_at_the_opposite_face_eV": 0.02, "depth_of_the_deepest_atom_whose_bonding_differs_from_the_bulks_angstrom": 5.5, "k_mesh": [6, 2, 1], "largest_force_eV_per_angstrom": 0.064, "relaxation_settled": true, "thickest_mixed_layer_angstrom": 3.2, "contact_atoms": 42, "contact_atoms_over_3.6_angstrom_from_the_semiconductors": 20, "structure_from_the_learned_potential": {"lattice_angstrom": [[4.858, 2.805, 0.0], [-8.097, 8.415, 0.0], [0.364, -0.663, 39.36]], "species": ["Bi", "Bi", "Bi", "Zr", "O", "Zr", "Zr", "O", "O", "Zr", "O", "Zr", "O", "Zr", "O", "O", "O", "Zr", "Zr", "Zn", "O", "O", "O", "O", "O", "O", "Zn", "Zn", "Zn", "Zn", "Zn", "Zn", "Zn", "Zn", "Zn", "Zn", "Zn", "Zn", "Zn", "O", "O", "O", "O", "O", "O", "O", "Zn", "Zn", "Zn", "Zn", "Zn", "Zn", "Zn", "O", "O", "O", "O", "O", "O", "O", "Zn", "Zn", "Zn", "Zn", "Zn", "Zn", "Zn", "O", "O", "O", "O", "O", "O", "O", "Zn", "Zn", "Zn", "Zn", "Zn", "Zn", "Zn", "O", "O", "O", "O", "O", "O", "O", "Zn", "Zn", "Zn", "Zn", "Zn", "Zn", "Zn", "O", "O", "O", "O", "O", "O", "O", "Zn", "Zn", "Zn", "Zn", "Zn", "Zn", "Zn", "O", "O", "O", "O", "O", "O", "O", "Zn", "Zn", "Zn", "Zn", "Zn", "Zn", "O", "O", "O", "O", "O", "Zr", "O", "Zn", "O", "Zr", "Zr", "Zr", "Bi", "Bi", "Bi", "Bi", "Bi", "Bi", "Zr", "Zr", "Zr", "Bi", "Bi", "Bi", "Zr", "Zr", "Zr", "Zr", "Zr", "Zr", "Bi", "Bi", "Bi", "Bi", "Bi", "Bi", "Zr", "Zr", "Zr"], "cartesian_positions_angstrom": [[-5.436, 8.315, -14.065], [-0.1, 2.765, -14.075], [-2.613, 5.433, -13.922], [0.392, 5.834, -13.576], [-2.892, 1.988, -12.842], [2.846, 2.998, -13.432], [-2.485, 8.538, -13.266], [1.916, 1.913, -11.833], [0.545, 6.434, -11.458], [-7.168, 8.475, -11.386], [-3.259, 7.484, -11.772], [-1.989, 3.056, -11.242], [-0.981, 0.895, -11.505], [-4.24, 5.791, -10.974], [-6.188, 6.532, -11.525], [-2.276, 5.023, -10.398], [-0.221, 3.487, -10.422], [2.703, 2.585, -10.105], [-0.311, 5.4, -9.75], [-2.536, 8.277, -10.014], [-5.533, 4.778, -9.471], [2.053, 4.718, -9.78], [1.769, 0.695, -9.578], [4.528, 1.646, -10.122], [-3.985, 7.017, -9.299], [-0.116, 5.178, -7.779], [-4.348, 5.442, -7.899], [-4.957, 8.299, -8.211], [0.488, 0.821, -7.946], [-1.476, -0.627, -7.356], [0.054, 3.227, -7.563], [-2.092, 1.836, -7.844], [-4.838, 8.462, -5.695], [-3.32, 5.562, -5.735], [-1.572, 8.387, -5.236], [-1.689, 2.798, -5.597], [-0.012, 5.641, -5.732], [0.115, 0.008, -5.559], [1.64, 2.851, -5.496], [1.67, 0.974, -4.888], [-4.859, 6.63, -4.906], [-3.203, 9.335, -4.914], [-3.294, 3.726, -4.924], [-1.666, 6.488, -5.031], [3.296, 3.728, -4.885], [-0.034, 3.769, -4.972], [1.619, 0.935, -2.929], [-4.858, 6.545, -2.929], [-3.239, 9.35, -2.929], [-3.239, 3.74, -2.929], [-1.619, 6.545, -2.929], [3.239, 3.74, -2.929], [0.0, 3.74, -2.929], [-4.858, 8.415, -2.296], [-3.239, 5.61, -2.296], [-1.619, 8.415, -2.296], [-1.619, 2.805, -2.296], [0.0, 5.61, -2.296], [0.0, 0.0, -2.296], [1.619, 2.805, -2.296], [-4.858, 8.415, -0.316], [-3.239, 5.61, -0.316], [-1.619, 8.415, -0.316], [-1.619, 2.805, -0.316], [0.0, 5.61, -0.316], [0.0, 0.0, -0.316], [1.619, 2.805, -0.316], [1.619, 0.935, 0.316], [-4.858, 6.545, 0.316], [-3.239, 9.35, 0.316], [-3.239, 3.74, 0.316], [-1.619, 6.545, 0.316], [3.239, 3.74, 0.316], [0.0, 3.74, 0.316], [1.619, 0.935, 2.296], [-4.858, 6.545, 2.296], [-3.239, 9.35, 2.296], [-3.239, 3.74, 2.296], [-1.619, 6.545, 2.296], [3.239, 3.74, 2.296], [0.0, 3.74, 2.296], [-4.858, 8.415, 2.929], [-3.239, 5.61, 2.929], [-1.619, 8.415, 2.929], [-1.619, 2.805, 2.929], [0.0, 5.61, 2.929], [0.0, 0.0, 2.929], [1.619, 2.805, 2.929], [-4.852, 8.411, 4.908], [-3.272, 5.647, 4.917], [-1.618, 8.416, 4.914], [-1.626, 2.786, 4.883], [-0.052, 5.631, 4.869], [0.051, -0.033, 4.904], [1.629, 2.762, 4.875], [1.642, 0.926, 5.623], [-4.894, 6.57, 5.636], [-3.242, 9.329, 5.617], [-3.259, 3.744, 5.44], [-1.642, 6.559, 5.587], [3.26, 3.698, 5.457], [0.017, 3.742, 5.436], [-3.317, 3.655, 7.371], [0.039, 3.821, 7.36], [3.279, 3.67, 7.392], [-3.242, 9.282, 7.582], [-1.625, 6.497, 7.573], [-6.422, 9.387, 7.597], [-4.931, 6.57, 7.626], [-1.572, 2.765, 7.825], [-3.312, 5.549, 8.043], [-8.071, 8.399, 8.121], [-0.002, 5.594, 8.199], [1.638, 2.881, 8.167], [-1.651, 8.367, 8.339], [-4.859, 8.435, 8.435], [-1.386, 3.161, 9.687], [-3.267, 4.763, 9.809], [-0.072, 0.176, 10.011], [1.328, 3.764, 9.888], [-1.837, 8.123, 10.274], [-4.794, 8.675, 10.405], [3.259, 4.094, 10.571], [-2.586, 6.352, 10.913], [-3.081, 9.596, 10.967], [-0.03, 7.29, 10.967], [1.455, 0.895, 11.06], [-0.841, 5.317, 11.311], [-5.115, 7.187, 11.76], [0.77, 2.661, 12.128], [-2.359, 4.287, 12.403], [-2.022, 2.264, 12.352], [-6.844, 7.84, 12.54], [-4.058, 5.592, 12.648], [3.072, 2.28, 13.78], [-2.257, 7.84, 13.888], [0.264, 5.178, 14.044], [-0.022, 1.941, 15.069], [-5.294, 7.5, 15.291], [-2.712, 4.764, 15.436], [-3.329, 9.905, 16.123], [2.054, 4.252, 16.16], [-0.655, 7.153, 16.302], [-2.777, 7.658, 18.281], [2.683, 2.03, 18.212], [-0.035, 4.832, 18.25], [-2.963, 4.468, 18.255], [-5.691, 7.292, 18.181], [-0.243, 1.664, 18.03], [-0.675, 7.126, 20.359], [-3.365, 9.876, 20.364], [2.055, 4.274, 20.312], [-2.602, 4.702, 21.082], [-5.288, 7.427, 21.091], [0.133, 1.796, 20.94], [-2.399, 7.962, 22.857], [2.967, 2.379, 22.764], [0.306, 5.19, 22.725], [-4.328, 5.494, 23.415], [-7.089, 8.411, 23.358], [-1.625, 2.788, 23.175]]}, "structure_relaxed_in_r2scan": {"lattice_angstrom": [[4.858, 2.805, 0.0], [-8.097, 8.415, 0.0], [0.299, -0.619, 39.313]], "species": ["Bi", "Bi", "Bi", "Zr", "O", "Zr", "Zr", "O", "O", "Zr", "O", "Zr", "O", "Zr", "O", "O", "O", "Zr", "Zr", "Zn", "O", "O", "O", "O", "O", "O", "Zn", "Zn", "Zn", "Zn", "Zn", "Zn", "Zn", "Zn", "Zn", "Zn", "Zn", "Zn", "Zn", "O", "O", "O", "O", "O", "O", "O", "Zn", "Zn", "Zn", "Zn", "Zn", "Zn", "Zn", "O", "O", "O", "O", "O", "O", "O", "Zn", "Zn", "Zn", "Zn", "Zn", "Zn", "Zn", "O", "O", "O", "O", "O", "O", "O", "Zn", "Zn", "Zn", "Zn", "Zn", "Zn", "Zn", "O", "O", "O", "O", "O", "O", "O", "Zn", "Zn", "Zn", "Zn", "Zn", "Zn", "Zn", "O", "O", "O", "O", "O", "O", "O", "Zn", "Zn", "Zn", "Zn", "Zn", "Zn", "Zn", "O", "O", "O", "O", "O", "O", "O", "Zn", "Zn", "Zn", "Zn", "Zn", "Zn", "O", "O", "O", "O", "O", "Zr", "O", "Zn", "O", "Zr", "Zr", "Zr", "Bi", "Bi", "Bi", "Bi", "Bi", "Bi", "Zr", "Zr", "Zr", "Bi", "Bi", "Bi", "Zr", "Zr", "Zr", "Zr", "Zr", "Zr", "Bi", "Bi", "Bi", "Bi", "Bi", "Bi", "Zr", "Zr", "Zr"], "cartesian_positions_angstrom": [[-5.304, 8.358, -14.104], [-0.018, 2.769, -14.1], [-2.626, 5.377, -13.906], [0.311, 5.827, -13.543], [-2.824, 2.047, -12.974], [2.873, 3.009, -13.408], [-2.415, 8.459, -13.271], [1.97, 1.898, -11.865], [0.461, 6.398, -11.492], [-7.13, 8.47, -11.406], [-3.165, 7.407, -11.735], [-2.022, 3.048, -11.272], [-0.965, 0.876, -11.556], [-4.254, 5.784, -10.971], [-6.157, 6.56, -11.622], [-2.366, 4.962, -10.324], [-0.265, 3.514, -10.491], [2.747, 2.588, -10.123], [-0.397, 5.394, -9.746], [-2.578, 8.265, -10.0], [-5.586, 4.772, -9.474], [2.063, 4.678, -9.806], [1.765, 0.721, -9.617], [4.584, 1.645, -10.157], [-4.088, 7.024, -9.305], [-0.141, 5.141, -7.792], [-4.455, 5.486, -7.904], [-5.02, 8.321, -8.196], [0.505, 0.833, -7.935], [-1.428, -0.607, -7.392], [0.081, 3.214, -7.532], [-2.036, 1.808, -7.863], [-4.826, 8.499, -5.67], [-3.355, 5.573, -5.73], [-1.55, 8.387, -5.283], [-1.715, 2.787, -5.591], [-0.024, 5.626, -5.741], [0.139, 0.01, -5.563], [1.648, 2.85, -5.514], [1.685, 0.985, -4.864], [-4.864, 6.658, -4.89], [-3.181, 9.33, -4.897], [-3.317, 3.734, -4.922], [-1.679, 6.488, -5.026], [3.302, 3.723, -4.866], [-0.047, 3.76, -4.966], [1.619, 0.935, -2.929], [-4.858, 6.545, -2.929], [-3.239, 9.35, -2.929], [-3.239, 3.74, -2.929], [-1.619, 6.545, -2.929], [3.239, 3.74, -2.929], [0.0, 3.74, -2.929], [-4.858, 8.415, -2.296], [-3.239, 5.61, -2.296], [-1.619, 8.415, -2.296], [-1.619, 2.805, -2.296], [0.0, 5.61, -2.296], [0.0, 0.0, -2.296], [1.619, 2.805, -2.296], [-4.858, 8.415, -0.316], [-3.239, 5.61, -0.316], [-1.619, 8.415, -0.316], [-1.619, 2.805, -0.316], [0.0, 5.61, -0.316], [0.0, 0.0, -0.316], [1.619, 2.805, -0.316], [1.619, 0.935, 0.316], [-4.858, 6.545, 0.316], [-3.239, 9.35, 0.316], [-3.239, 3.74, 0.316], [-1.619, 6.545, 0.316], [3.239, 3.74, 0.316], [0.0, 3.74, 0.316], [1.619, 0.935, 2.296], [-4.858, 6.545, 2.296], [-3.239, 9.35, 2.296], [-3.239, 3.74, 2.296], [-1.619, 6.545, 2.296], [3.239, 3.74, 2.296], [0.0, 3.74, 2.296], [-4.858, 8.415, 2.929], [-3.239, 5.61, 2.929], [-1.619, 8.415, 2.929], [-1.619, 2.805, 2.929], [0.0, 5.61, 2.929], [0.0, 0.0, 2.929], [1.619, 2.805, 2.929], [-4.858, 8.412, 4.917], [-3.276, 5.652, 4.92], [-1.618, 8.417, 4.918], [-1.62, 2.78, 4.884], [-0.051, 5.632, 4.875], [0.049, -0.03, 4.915], [1.633, 2.763, 4.877], [1.639, 0.93, 5.63], [-4.897, 6.569, 5.642], [-3.243, 9.327, 5.614], [-3.252, 3.745, 5.419], [-1.646, 6.559, 5.578], [3.258, 3.697, 5.469], [0.019, 3.74, 5.422], [-3.289, 3.664, 7.351], [0.04, 3.812, 7.35], [3.258, 3.664, 7.417], [-3.237, 9.282, 7.587], [-1.623, 6.492, 7.577], [-6.435, 9.404, 7.62], [-4.932, 6.569, 7.647], [-1.568, 2.767, 7.833], [-3.308, 5.543, 8.05], [-8.074, 8.397, 8.114], [0.014, 5.6, 8.122], [1.613, 2.895, 8.206], [-1.655, 8.357, 8.344], [-4.863, 8.439, 8.427], [-1.365, 3.133, 9.704], [-3.33, 4.725, 9.812], [-0.076, 0.133, 10.019], [1.296, 3.872, 9.916], [-1.87, 8.088, 10.284], [-4.812, 8.705, 10.402], [3.264, 4.059, 10.552], [-2.611, 6.306, 10.904], [-3.075, 9.571, 10.95], [-0.063, 7.297, 10.997], [1.443, 0.875, 11.05], [-0.858, 5.278, 11.366], [-5.077, 7.214, 11.729], [0.784, 2.554, 12.103], [-2.347, 4.302, 12.443], [-2.006, 2.229, 12.324], [-6.811, 7.778, 12.562], [-4.045, 5.633, 12.588], [3.108, 2.287, 13.757], [-2.253, 7.841, 13.845], [0.363, 5.188, 14.065], [-0.051, 2.049, 15.098], [-5.334, 7.568, 15.289], [-2.75, 4.835, 15.44], [-3.324, 9.843, 16.112], [2.104, 4.236, 16.159], [-0.654, 7.146, 16.286], [-2.73, 7.709, 18.282], [2.734, 2.073, 18.202], [0.006, 4.866, 18.212], [-2.898, 4.473, 18.272], [-5.654, 7.382, 18.197], [-0.165, 1.648, 18.091], [-0.649, 7.128, 20.306], [-3.345, 9.904, 20.337], [2.075, 4.301, 20.26], [-2.609, 4.726, 21.117], [-5.294, 7.45, 21.099], [0.135, 1.849, 20.988], [-2.422, 7.945, 22.767], [2.953, 2.368, 22.702], [0.263, 5.149, 22.675], [-4.406, 5.487, 23.432], [-7.115, 8.379, 23.375], [-1.698, 2.741, 23.195]]}}], "notes_on_the_results": {"notes": ["in cell 1 one or more of the contact's atoms have at least four O neighbours, as in their oxide, which the mixed layer's thickness can miss; the barrier is that of this reacted interface", "in cell 1 the two interfaces together hold much more O than the semiconductor's formula gives, as the search could add and remove atoms; a real contact with less O to draw on could have another barrier", "at electron barriers under 0.37 eV the Fermi level is inside r²SCAN's own conduction band, whose electrons may hold the barrier up", "in its cell the two crystals have mixed, so the interface isn't abrupt: the barrier there is that of the mixed layer found, and not of the contact's own crystal and face, and the interface energy includes the heat of that reaction, as far as this thin cell and short search let it go", "the search could add or remove atoms at the chemical potentials given, as if from a reservoir, and the interface energy includes what that gained; had the two crystals been their only source, with pure elements left over, the same cells would give −1.13 J/m², or less if those elements reacted in turn"]}, "run_times": ["structure search with the learned potential PET-MAD (161 atoms): 936 s on 16 vCPUs (AMD EPYC).", "r²SCAN relaxation in our DFT code (161 atoms): 417 s on 16 vCPUs (AMD EPYC).", "r²SCAN single point in our DFT code (161 atoms): 750 s on 16 vCPUs (AMD EPYC)."]}